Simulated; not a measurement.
{"formula": "YAlGe", "space_group": "Cmcm", "property": "Seebeck coefficient against doping and temperature", "of": {"carriers": "holes"}, "method": {"name": "Boltzmann equation at a constant relaxation time, on r²SCAN's bands with spin–orbit coupling", "program": "The DFT code and BoltzTraP2 26.3.1", "known_error": "In our tests on six undoped semimetals at 300 K, it had the wrong sign in four, and missed the measured coefficients by 9 to 177 μV/K. In later tests with the DFT code on ScAs and WSi₂, whose bands overlap by over 1 eV, it had the right signs, and missed their small coefficients by up to 7 μV/K. Our only test on a doped crystal whose bands overlap by over 0.1 eV in r²SCAN was Cu₃SbSe₄, which is really a semiconductor, and there it missed measured coefficients by up to 340 μV/K."}, "notes": ["Each mass is that of one parabolic band with as many holes and the same conductivity or Seebeck coefficient. Those are of the holes alone, and count the undoped crystal's own among them.", "The values without an axis are for grains of all orientations side by side.", "While one sign of carrier conducts, the coefficient depends on how the relaxation time changes with energy, and not on its length. The second set of values has scattering in proportion to the density of states, which in doped crystals missed measurements by more, nearly always falling short, and sometimes had the wrong sign. Among undoped semimetals it had the measured sign in CoSi, NbP, NbAs, TaAs and ScAs, but on r²SCAN's bands not in Fe₂VAl.", "Doping only moves the Fermi level in the static crystal's bands, which is crude at 10²¹ per cm³. Phonon drag and polarons are left out, and whether the crystal can be so doped or so heated isn't calculated."], "caution": "Some of these results are doubtful; see the notes after them.", "structure": {"cell": {"a": 4.032, "b": 10.476, "c": 5.758}, "sites": [["Y", "4c", 0, 0.3101, 0.25], ["Al", "4a", 0, 0, 0], ["Ge", "4c", 0, 0.6049, 0.25]], "relaxed_in": "r²SCAN", "starting_structure": "a measured one from the Crystallography Open Database"}, "values": {"seebeck_coefficient_microvolt_per_K": null}, "ground_state": {"method": "r²SCAN", "program": "dft", "energy_above_hull_meV_per_atom": 0, "magnetic_order": "none"}, "notes_on_the_results": {"notes": ["The interpolation misses further points by about 15 meV, which is more than our check allows. So the figures are only a guide, and aren't counted as this crystal's values.", "The undoped crystal's own electrons and holes change the coefficient by 10 μV/K or more up to 10²¹ per cm³ at 300 K, up to 10²¹ at 600 K and up to 10²¹ at 900 K, and the second set's often at heavier doping and lower temperature too. Those values hang on the overlap, and on giving electrons and holes the same relaxation time. r²SCAN can close a real gap.", "The bands have an overlap of 1.88 eV, against an overlap of 1.68 eV without spin–orbit coupling. A narrow gap or an overlap can change much with the method, and these results with it.", "Within 0.3 eV of their top, the valence bands have maxima at a point near k = (0, 0.81, 0.15) (4 valleys). Here k is in the reciprocal axes of the conventional cell. Valleys with a barrier of under 15 meV between them count as one.", "BoltzTraP2 interpolated the bands from 854 k-points that symmetry leaves distinct, and misses further points in and around the overlap by about 15 meV.", "If the real crystal has a gap, even HSE06 may leave it too narrow or closed, since the structure was relaxed without one, which can move the bonds that set it.", "The undoped values hang on the overlap, and the coefficient above all on the assumption that electrons and holes have the same relaxation time. At 300, 600 and 900 K the two sets disagree even in its sign, so the bands alone don't settle it.", "The highest power factor is sought among the dopings of 10¹⁷ to 10²¹ per cm³ that give the coefficient the carriers' own sign, and leave the Fermi level within 0.5 eV of the overlap. At 300, 600 and 900 K its coefficient is under 100 μV/K in size, so the carriers' own conduction of heat would leave a poor thermoelectric.", "The remaining notes are on the crystal's structure and ground state.", "Learned potentials relaxed some other structures of this formula and put them higher, and DFT didn't calculate them, so one may still be lower."]}, "run_times": {"this_property": ["r²SCAN+SOC single point with band energies, 4 runs (6 atoms, 400 k-points): from 12 s (bands at 70 k-points) to 22 s (bands at 263 k-points) on 16 vCPUs (AMD EPYC), summing to 78 s.", "BoltzTraP2, band interpolation and Boltzmann transport (6 atoms, 12 bands, 854 irreducible k-points): 36 s on 4 vCPUs (Intel Xeon).", "BoltzTraP2, band interpolation and search for valleys (6 atoms, 12 bands, 854 irreducible k-points): 29 s on 4 vCPUs (Intel Xeon).", "Together these used 25 vCPU-minutes."]}}